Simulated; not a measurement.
{"formula": "ZnIn2SnAs4", "space_group": "I-42m", "property": "band gap", "method": {"name": "HSE06, without phonons or spin–orbit coupling, but for the values that name the coupling", "program": "dft"}, "notes": ["The change that spin–orbit coupling makes to the gap is from HSE06 made self-consistent with it.", "In our tests on 16 gaps under 4 eV, HSE06 with the coupling was 0.2 eV narrower than measured on average, and it can be 1 eV narrower in an ionic crystal.", "The remaining notes are on the crystal's structure and ground state.", "The ground state's two gaps alone don't show whether spin–orbit coupling has inverted the bands."], "structure": {"cell": {"a": 5.958, "c": 11.958}, "sites": [["Zn", "2a", 0, 0, 0], ["In", "4d", 0, 0.5, 0.25], ["Sn", "2b", 0, 0, 0.5], ["As", "8i", 0.2389, 0.2389, 0.1193]], "relaxed_in": "r²SCAN+rVV10", "starting_structure": "a calculated one from the Materials Project"}, "values": {"band_gap_eV": 0.56, "gap_type": "direct", "valence_top_at": "Γ", "conduction_bottom_at": "Γ", "least_direct_gap_eV": 0.56, "band_gap_with_spin_orbit_eV": 0.43, "least_direct_gap_with_spin_orbit_eV": 0.43}, "ground_state": {"method": "r²SCAN+rVV10", "program": "dft", "energy_above_hull_meV_per_atom": 6, "band_gap_eV": 0.21, "band_gap_with_spin_orbit_eV": 0.11, "magnetic_order": "none"}, "notes_on_the_results": {"on_the_method": {"known_error": "In our tests on 27 semiconductors to which it gave under 1 eV, HSE06 missed the measured gap by 0.2 eV on average."}}, "run_times": {"this_property": ["HSE06 single point (8 atoms, 75 k-points): 36 s on 16 vCPUs (Intel Xeon).", "HSE06 single point with band energies (8 atoms, 75 k-points, bands at 3 k-points): 57 s on 16 vCPUs (AMD EPYC).", "HSE06+SOC single point (8 atoms, 75 k-points): 6.0 min on 16 vCPUs (AMD EPYC).", "HSE06+SOC single point with band energies (8 atoms, 75 k-points, bands at 3 k-points): 2.4 min on 32 vCPUs (AMD EPYC).", "Together these used 3.3 vCPU-hours."]}}